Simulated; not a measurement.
{"formula": "Na3Li2TcO6", "space_group": "C2/m", "property": "effective masses", "method": {"name": "r²SCAN without spin–orbit coupling or phonons, as the bare bands' conductivity masses, averaged over each edge's carriers at 300 K", "program": "The DFT code and BoltzTraP2 26.3.1", "known_error": "We have no test on bands as narrow as its holes', whose masses depend strongly on the functional, and whose real carriers often hop as small polarons, while in our tests the electrons' masses of 12 semiconductors were 8% off HSE06's."}, "notes": ["A carrier's mass is the harmonic mean over directions.", "The distance to the next band is the least at one k-point, among the states within 0.1 eV of the edge.", "Values are capped at 50 mₑ. A heavier mass is only rough, and the interpolation's noise can make it far too light.", "Coordinates of k are in the reciprocal axes of the conventional cell.", "The remaining notes are on the crystal's structure and ground state.", "The gap in r²SCAN is typically 20 to 30% too narrow, by our tests."], "values": {"electron_mass_mₑ": 2.2, "electron_masses_by_direction_mₑ": {"along b": 2.0, "at 2° from a": 2.0, "at 2° from the normal to the ab plane": 2.7}, "electron_density_of_states_mass_mₑ": 3.8, "effective_density_of_conduction_states_at_300_K_per_cm3": 1.9e+20, "conduction_bottom_at": "Γ", "distance_to_the_next_conduction_band_eV": 0.17, "hole_mass_mₑ": 4.4, "hole_masses_by_direction_mₑ": {"along a": 2.8, "along b": 3.2, "normal to the ab plane": "over 50"}, "hole_density_of_states_mass_mₑ": 11, "effective_density_of_valence_states_at_300_K_per_cm3": 9.4e+20, "valence_top_at": "near k = (0.33, 1, −0.12)", "distance_to_the_next_valence_band_eV": 0.09}, "structure": {"cell": {"a": 5.226, "b": 9.051, "c": 5.495, "beta": 108.38}, "sites": [["Na", "2a", 0, 0, 0], ["Na", "4g", 0, 0.3224, 0], ["Li", "4h", 0, 0.1669, 0.5], ["Tc", "2d", 0, 0.5, 0.5], ["O", "4i", 0.2738, 0, 0.7062], ["O", "8j", 0.218, 0.3511, 0.7048]], "relaxed_in": "r²SCAN", "starting_structure": "a calculated one from the Alexandria database"}, "ground_state": {"method": "r²SCAN", "program": "dft", "energy_above_hull_meV_per_atom": 12, "magnetic_order": "none"}, "notes_on_the_results": {"notes": ["Holes, whose edge lies at a point near k = (0.33, 1, −0.12): 2.78 mₑ along a, 3.18 along b and 81 normal to the ab plane, with a harmonic mean of 4.37. Their density-of-states mass, with all bands and valleys, is 11.2 mₑ. At the edge's own wavevector, the next band lies 0.24 eV lower. Among the states within 0.1 eV of the edge, that vertical distance falls to about 0.09 eV."]}, "run_times": {"this_property": ["r²SCAN single point with band energies, 2 runs (12 atoms, 84 k-points): 9 s (bands at 1 k-point) and 19 s (bands at 129 k-points) on 4 vCPUs (Intel Xeon).", "r²SCAN single point with band energies, 4 runs (12 atoms, 84 k-points): from 6 s (bands at 203 k-points) to 21 s (bands at 286 k-points) on 16 vCPUs (Intel Xeon), summing to 57 s.", "BoltzTraP2, band interpolation and Boltzmann transport (12 atoms, 8 bands, 578 irreducible k-points): 10 s on 4 vCPUs (AMD EPYC).", "Together these used 18 vCPU-minutes."]}}